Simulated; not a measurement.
{"formula": "Rb2SrCr2O8", "space_group": "R-3m", "property": "Seebeck coefficient against doping and temperature", "of": {"carriers": "holes"}, "method": {"name": "Boltzmann equation at a constant relaxation time, on r²SCAN's bands with spin–orbit coupling", "program": "The DFT code and BoltzTraP2 26.3.1", "known_error": "In our only tests with gaps over 1 eV in r²SCAN, on three oxides and TiCoSb, whose gaps reach 2.2 eV, it fell short of all 14 measured coefficients, typically by a third."}, "notes": ["BoltzTraP2 interpolated the bands from 55 k-points that symmetry leaves distinct, and misses further points near the edges by about 1 meV.", "Each mass is that of one parabolic band with as many holes and the same conductivity or Seebeck coefficient.", "While one sign of carrier conducts, the coefficient depends on how the relaxation time changes with energy, and not on its length. The second set of values has scattering in proportion to the density of states, which in doped crystals missed measurements by more, nearly always falling short, and sometimes had the wrong sign.", "Doping only moves the Fermi level in the static crystal's bands, which is crude at 10²¹ per cm³. Phonon drag and polarons are left out, and whether the crystal can be so doped or so heated isn't calculated.", "The remaining notes are on the crystal's structure and ground state.", "In a chromate or an alkali metal's vanadate, the gap in r²SCAN can be too wide, as four were by 15 to 23% in our tests."], "caution": "Some of these results are doubtful; see the notes after them.", "structure": {"cell": {"a": 5.718, "c": 21.949}, "sites": [["Rb", "6c", 0, 0, 0.1984], ["Sr", "3a", 0, 0, 0], ["Cr", "6c", 0, 0, 0.3974], ["O", "6c", 0, 0, 0.3235], ["O", "18h", 0.1572, 0.8428, 0.5782]], "relaxed_in": "r²SCAN", "starting_structure": "a calculated one from the Materials Cloud three-dimensional crystals database, as copied in the data set Massive Atomic Diversity"}, "values": {"net_doping_per_cm3": [1e+18, 1e+19, 1e+20, 1e+21], "seebeck_coefficient_microvolt_per_K": {"300 K": [693, 495, 299, 122], "600 K": [786, 588, 390, 200], "900 K": [841, 642, 444, 250]}, "seebeck_coefficient_with_scattering_by_density_of_states_microvolt_per_K": {"300 K": [632, 434, 240, 68], "600 K": [722, 524, 326, 134], "900 K": [780, 582, 383, 188]}, "seebeck_coefficient_by_axis_microvolt_per_K": {"a": {"300 K": [694, 496, 300, 121], "600 K": [783, 585, 387, 196], "900 K": [837, 638, 440, 245]}, "c": {"300 K": [666, 468, 277, 152], "600 K": [891, 693, 498, 321], "900 K": [938, 739, 541, 345]}}, "conductivity_over_relaxation_time_1e18_per_ohm_m_s": {"300 K": [0.008, 0.079, 0.78, 6.7], "600 K": [0.0051, 0.051, 0.5, 4.5], "900 K": [0.0033, 0.033, 0.32, 3.0]}, "conductivity_over_relaxation_time_by_axis_1e18_per_ohm_m_s": {"a": {"300 K": [0.012, 0.12, 1.2, 10], "600 K": [0.0074, 0.074, 0.73, 6.5], "900 K": [0.0047, 0.047, 0.47, 4.3]}, "c": {"300 K": [0.0004, 0.0039, 0.037, 0.26], "600 K": [0.00035, 0.0035, 0.035, 0.35], "900 K": [0.00038, 0.0038, 0.038, 0.38]}}, "fermi_level_below_the_valence_band_top_eV": {"300 K": [-0.15, -0.09, -0.02, 0.06], "600 K": [-0.36, -0.24, -0.12, 0.01], "900 K": [-0.61, -0.43, -0.25, -0.07]}, "conductivity_mass_in_electron_masses": {"300 K": [3.5, 3.5, 3.6, 4.2], "600 K": [5.5, 5.6, 5.6, 6.3], "900 K": [8.6, 8.6, 8.7, 9.4]}, "seebeck_mass_in_electron_masses": {"300 K": [4.7, 4.7, 4.7, 4.6], "600 K": [4.8, 4.8, 4.8, 4.8], "900 K": [4.9, 4.9, 4.9, 4.9]}, "highest_power_factor_over_relaxation_time_1e10_W_per_m_K2_s": {"300 K": 11, "600 K": 18, "900 K": 19}, "doping_at_that_power_factor_per_cm3": {"300 K": 6e+20, "600 K": 1e+21, "900 K": 1e+21}, "seebeck_coefficient_at_that_power_factor_microvolt_per_K": {"300 K": 162, "600 K": 200, "900 K": 250}, "gap_of_these_bands_eV": 3.21}, "ground_state": {"method": "r²SCAN", "program": "dft", "energy_above_hull_meV_per_atom": 0, "magnetic_order": "none"}, "notes_on_the_results": {"notes": ["The bands have a gap of 3.21 eV, against a gap of 3.21 eV without spin–orbit coupling.", "Within 0.3 eV of their top, the valence bands have maxima at Γ (one valley), at the zone-boundary point k = (0, 0, 1.5) (one valley, 0.04 eV lower), at the zone-boundary point k = (0, 0, 1.5) (one valley, 0.18 eV lower) and at the zone-boundary point k = (0, 0, 1.5) (one valley, 0.20 eV lower). Here k is in the reciprocal axes of the conventional cell. Valleys with a barrier of under 15 meV between them count as one.", "The values without an axis are for grains of all orientations side by side. It can conduct under 5% as well along c as it does at best, so the coefficient there is of little use.", "The highest power factor is sought among the dopings of 10¹⁷ to 10²¹ per cm³ that give the coefficient the carriers' own sign, and leave the Fermi level within 0.5 eV of the gap. At 600 and 900 K it is still rising at one of those limits."]}, "run_times": {"this_property": ["r²SCAN+SOC single point with band energies, 2 runs (13 atoms, 50 k-points): 8 s (bands at 28 k-points) and 13 s (bands at 67 k-points) on 16 vCPUs (AMD EPYC).", "BoltzTraP2, band interpolation and Boltzmann transport (13 atoms, 12 bands, 55 irreducible k-points): 5 s on 4 vCPUs (AMD EPYC).", "BoltzTraP2, band interpolation and search for valleys (13 atoms, 12 bands, 55 irreducible k-points): 3 s on 4 vCPUs (AMD EPYC).", "Together these used 6.1 vCPU-minutes."]}}